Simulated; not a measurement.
{"series": "Defects on Si's site in 3C-SiC, at a charge of −2, as scatterers of heat", "what_changes": "the guest", "about": "These values are gathered from the members' own records, and the series may have further members that aren't given here. A pair of members is compared in the methods that have both. The methods disagree on it if two put it in opposite orders, each by more than any stated margin, and it's otherwise too close to tell if one is within that margin. Signs are counted likewise. A percentage is null where the mean size is within the margin. Agreement between methods doesn't show that they're right.", "quantities": [{"quantity": "the thermal resistivity that 1e20 defects per cm³ add at 300 K, in m K/kW", "methods_and_checks": ["Each value is from VASP's force constants in that method, our T-matrix for one defect, and phono3py's Boltzmann equation, with our own sum over the three lowest branches. HSE06 and PBEsol take part of their force constants from r²SCAN, so the three aren't independent. Scattering by free carriers is left out, and for dopants that give them the measured added resistivity is typically four times r²SCAN's. For other impurities r²SCAN's is typically off by a factor of 1.6, either way. Both missed our pass mark of 1.5. Defects nearly always lower the conductivity, so the tally of signs says little here."], "members": [{"member": "Be", "r²SCAN": 0.624, "HSE06": 0.633, "PBEsol": 0.681}, {"member": "Mg", "r²SCAN": 1.08, "HSE06": 1.08, "PBEsol": 1.17}, {"member": "Zn", "r²SCAN": 2.44, "HSE06": 2.44, "PBEsol": 2.71}, {"member": "Cd", "r²SCAN": 3.35, "HSE06": 3.33, "PBEsol": 3.65}], "agreement": {"all methods": {"on_each_member's_sign": {"agree": 4, "disagree": 0}, "on_each_pair's_order": {"agree": 6, "disagree": 0}}, "HSE06 against r²SCAN": {"on_each_member's_sign": {"agree": 4, "disagree": 0}, "on_each_pair's_order": {"agree": 6, "disagree": 0}, "mean_difference": -0.00275, "mean_absolute_difference_as_percent_of_the_mean_size": 0.4, "mean_absolute_difference_in_changes_between_members_as_percent_of_their_mean_size": 0.9}, "PBEsol against r²SCAN": {"on_each_member's_sign": {"agree": 4, "disagree": 0}, "on_each_pair's_order": {"agree": 6, "disagree": 0}, "mean_difference": 0.179, "mean_absolute_difference_as_percent_of_the_mean_size": 9.6, "mean_absolute_difference_in_changes_between_members_as_percent_of_their_mean_size": 9.5}}}, {"quantity": "the fall in the conductivity, as a mean over directions, at 300 K with 1e20 defects per cm³, in per cent", "methods_and_checks": ["Each value is from VASP's force constants in that method, our T-matrix for one defect, and phono3py's Boltzmann equation, with our own sum over the three lowest branches. HSE06 and PBEsol take part of their force constants from r²SCAN, so the three aren't independent. Scattering by free carriers is left out, and for dopants that give them the measured added resistivity is typically four times r²SCAN's. For other impurities r²SCAN's is typically off by a factor of 1.6, either way. Both missed our pass mark of 1.5. Defects nearly always lower the conductivity, so the tally of signs says little here."], "members": [{"member": "Be", "r²SCAN": 22.9, "HSE06": 24.6, "PBEsol": 24.0}, {"member": "Mg", "r²SCAN": 34.1, "HSE06": 35.9, "PBEsol": 35.2}, {"member": "Zn", "r²SCAN": 53.8, "HSE06": 55.8, "PBEsol": 55.7}, {"member": "Cd", "r²SCAN": 61.5, "HSE06": 63.3, "PBEsol": 62.8}], "agreement": {"margin": 1.0, "all methods": {"on_each_member's_sign": {"agree": 4, "disagree": 0}, "on_each_pair's_order": {"agree": 6, "disagree": 0}}, "HSE06 against r²SCAN": {"on_each_member's_sign": {"agree": 4, "disagree": 0}, "on_each_pair's_order": {"agree": 6, "disagree": 0}, "mean_difference": 1.82, "mean_absolute_difference_as_percent_of_the_mean_size": 4.2, "mean_absolute_difference_in_changes_between_members_as_percent_of_their_mean_size": 0.7}, "PBEsol against r²SCAN": {"on_each_member's_sign": {"agree": 4, "disagree": 0}, "on_each_pair's_order": {"agree": 6, "disagree": 0}, "mean_difference": 1.35, "mean_absolute_difference_as_percent_of_the_mean_size": 3.1, "mean_absolute_difference_in_changes_between_members_as_percent_of_their_mean_size": 1.9}}}, {"quantity": "the guest's mean stiffness against being moved alone, as a change in per cent from that of the atom that it replaces", "methods_and_checks": ["Each value is from VASP's force constants in that method, our T-matrix for one defect, and phono3py's Boltzmann equation, with our own sum over the three lowest branches. HSE06 and PBEsol take part of their force constants from r²SCAN, so the three aren't independent. Scattering by free carriers is left out, and for dopants that give them the measured added resistivity is typically four times r²SCAN's. For other impurities r²SCAN's is typically off by a factor of 1.6, either way. Both missed our pass mark of 1.5."], "members": [{"member": "Be", "r²SCAN": -61.0, "HSE06": -60.0, "PBEsol": -59.0}, {"member": "Mg", "r²SCAN": -43.0, "HSE06": -45.0, "PBEsol": -44.0}, {"member": "Zn", "r²SCAN": -50.0, "HSE06": -51.0, "PBEsol": -50.0}, {"member": "Cd", "r²SCAN": -40.0, "HSE06": -40.0, "PBEsol": -39.0}], "agreement": {"margin": 2.0, "all methods": {"on_each_member's_sign": {"agree": 4, "disagree": 0}, "on_each_pair's_order": {"agree": 6, "disagree": 0}}, "HSE06 against r²SCAN": {"on_each_member's_sign": {"agree": 4, "disagree": 0}, "on_each_pair's_order": {"agree": 6, "disagree": 0}, "mean_difference": -0.5, "mean_absolute_difference_as_percent_of_the_mean_size": 2.1, "mean_absolute_difference_in_changes_between_members_as_percent_of_their_mean_size": 14.3}, "PBEsol against r²SCAN": {"on_each_member's_sign": {"agree": 4, "disagree": 0}, "on_each_pair's_order": {"agree": 6, "disagree": 0}, "mean_difference": 0.5, "mean_absolute_difference_as_percent_of_the_mean_size": 2.1, "mean_absolute_difference_in_changes_between_members_as_percent_of_their_mean_size": 14.3}}}]}